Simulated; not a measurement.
{"formula": "Sr2GaAlSe5", "space_group": "Cmc2_1", "property": "point defect", "of": {"defect": "interstitial H"}, "method": {"name": "HSE06 supercell at one k-point, with the atoms held where r²SCAN+rVV10 left them after a search in PBEsol, and corrected for its size", "program": "VASP 6.6.1, with our DFT code for the band gap and the permittivities, and pydefect 0.10.1 for the correction", "known_error": "Hydrogen's levels were 0.09 eV from measured ones on average in eight semiconductors."}, "notes": ["Charges from +1 to −1 were calculated, in a supercell of 54 atoms whose images lie 11.0 Å apart. There, at one mean-value k-point, away from Γ, VASP relaxed eleven defect structures with PBEsol, and then, with r²SCAN+rVV10, the best at each charge that the defect held. A relaxation stops, often at its first step in the second functional, once it is predicted to gain under 4 meV more in the first or 8 meV in the second, and that gain is counted. One that runs out of steps may have up to 50 meV left. The size correction (after Kumagai and Oba) uses a static permittivity of 12.5 to 16.3 by axis.", "Only its likeliest places were calculated, so a lower one may have been missed. Only the nearest neighbours are listed, so longer bonds may be left out.", "The remaining notes are on the crystal's structure and ground state.", "The gap in r²SCAN+rVV10 is typically 20 to 30% too narrow, by our tests."], "values": {"host_band_gap_eV": 2.27, "stable_charges": [1, -1], "transition_levels": [{"charges": "+1/-1", "above_valence_band_eV": 1.49, "below_conduction_band_eV": 0.78}]}, "structure": {"cell": {"a": 3.889, "b": 18.713, "c": 12.404}, "sites": [["Sr", "4a", 0, 0.1156, 0], ["Sr", "4a", 0, 0.1231, 0.3794], ["Ga", "4a", 0, 0.4371, 0.2329], ["Al", "4a", 0, 0.2265, 0.6575], ["Se", "4a", 0, 0.0429, 0.6222], ["Se", "4a", 0, 0.2835, 0.0216], ["Se", "4a", 0, 0.3114, 0.2926], ["Se", "4a", 0, 0.3525, 0.687], ["Se", "4a", 0, 0.4956, 0.4007]], "relaxed_in": "r²SCAN+rVV10", "starting_structure": "a calculated one from the Alexandria database"}, "ground_state": {"method": "r²SCAN+rVV10", "program": "our DFT code", "energy_above_hull_meV_per_atom": 67, "magnetic_order": "none"}, "notes_on_the_results": {"notes": ["VASP then ran HSE06 on four of the defect's structures and on the perfect cell, with the atoms held. Those are the states that were stable in r²SCAN or might become so, and the hybrid hasn't tested any other charge. The valence-band top is the perfect cell's highest level, moved by r²SCAN's step from its k-point to the true top, and the gap of 2.3 eV is HSE06's by our DFT code.", "As the Fermi level rises through the gap, the defect's charge goes from +1 to −1. (+1/−1) lies 1.49 eV above the valence-band top and 0.78 eV below the conduction-band bottom. It takes more than one electron at once (negative U), and there the charge 0 lies 0.35 eV higher.", "Counting from the valence-band top, the study from r²SCAN+rVV10's energies, in the same gap, has (+1/−1) at 1.44 eV.", "At a charge of +1, it has 1 Se at 1.48 Å. At a charge of −1, it has 1 Al at 1.56 Å."]}, "run_times": {"this_property": ["Our DFT code, r²SCAN single point, 2 runs (18 atoms): 13 s (20 k-points) and 39 s (80 k-points) on 4 vCPUs (AMD EPYC).", "Our DFT code, r²SCAN single point with band energies (18 atoms, 20 k-points, bands at 48 k-points): 17 s on 16 vCPUs (AMD EPYC).", "Our DFT code, r²SCAN single point with band energies, 2 runs (18 atoms): 20 s (20 k-points, bands at 8 k-points) and 31 s (81 k-points, bands at 4 k-points) on 4 vCPUs (AMD EPYC).", "Our DFT code, HSE06 single point with band energies (18 atoms, 20 k-points, bands at 1 k-point): 3.3 min on 16 vCPUs (AMD EPYC).", "Our DFT code, r²SCAN DFPT Γ-point phonons, permittivity and Born charges with their ground state (18 atoms, 40 k-points, further k-points of its own for the field's response): 2.8 min on 16 vCPUs (AMD EPYC).", "pydefect, finite-size charge corrections, 19 runs: 2 to 4 s each on 4 vCPUs, summing to 52 s.", "Its runs, timed or not, include those on the perfect crystal, and the semilocal search for the defect's structures."]}}